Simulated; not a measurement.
{"formula": "MgZn2S3", "space_group": "Imm2", "property": "point defect", "of": {"defect": "F on S's site", "site": ["S", "2b", 0, 0.5, 0.2335]}, "method": {"name": "HSE06 supercell at one k-point, with the atoms held where r²SCAN left them after a search in PBEsol, and corrected for its size", "program": "VASP 6.6.1, with our DFT code for the band gap and the permittivities, and pydefect 0.10.1 for the correction", "known_error": "Twenty donors' levels were 0.13 eV from measured ones on average, but the eight deeper than 0.1 eV were 0.3 off and the worst 1.2."}, "notes": ["Only the nearest neighbours are listed, so longer bonds may be left out.", "The remaining notes are on the crystal's structure and ground state.", "The gap in r²SCAN is typically 20 to 30% too narrow, by our tests."], "caution": "Some of these results are doubtful; see the notes after them.", "structure": {"cell": {"a": 3.869, "b": 11.63, "c": 5.489}, "sites": [["Mg", "2a", 0, 0, 0], ["Zn", "4d", 0, 0.3315, 0.001], ["S", "2b", 0, 0.5, 0.2335], ["S", "4d", 0, 0.1716, 0.2585]], "relaxed_in": "r²SCAN", "starting_structure": "a calculated one from the Alexandria database"}, "values": {"host_band_gap_eV": 3.69, "stable_charges": [1, -1], "transition_levels": [{"charges": "+1/-1", "above_valence_band_eV": 2.89, "below_conduction_band_eV": 0.8}]}, "ground_state": {"method": "r²SCAN", "program": "our DFT code", "energy_above_hull_meV_per_atom": 21, "magnetic_order": "none"}, "notes_on_the_results": {"notes": ["Charges from +1 to −1 were calculated, in a supercell of 48 atoms whose images lie 9.5 Å apart. There, at one mean-value k-point, away from Γ, VASP relaxed 13 defect structures with PBEsol, and then, with r²SCAN, the best at each charge that the defect held. A relaxation stops, often at its first step in the second functional, once it is predicted to gain under 4 meV more in the first or 8 meV in the second, and that gain is counted. One that runs out of steps may have up to 50 meV left. The size correction (after Kumagai and Oba) uses a static permittivity of 7.7 to 7.9 by axis. Of two sites it is on the one that is lowest at a charge of +1, by 0.66 eV in PBEsol. Its other charges were started only there, and on another site its levels may differ.", "VASP then ran HSE06 on four of the defect's structures and on the perfect cell, with the atoms held. Those are the states that were stable in r²SCAN or might become so, and the hybrid hasn't tested any other charge. The valence-band top is the perfect cell's highest level, moved by r²SCAN's step from its k-point to the true top, and the gap of 3.7 eV is HSE06's by our DFT code.", "As the Fermi level rises through the gap, the defect's charge goes from +1 to −1. (+1/−1) lies 2.89 eV above the valence-band top and 0.80 eV below the conduction-band bottom. It takes more than one electron at once (negative U), and there the charge 0 lies 0.43 eV higher.", "Counting from the valence-band top, the study from r²SCAN's energies, in the same gap, has (+1/−1) at 2.82 eV.", "At a charge of +1, it has 2 Mg at 1.91 Å, where S had 2 Zn at 2.34 Å and 2 Mg at 2.43 Å (of which 2 Zn are now 3.29 Å away), and lies 0.7 Å off the site. At a charge of −1, it has 2 Mg at 1.86 Å, where S had 2 Zn at 2.34 Å and 2 Mg at 2.43 Å (of which 2 Zn are now 3.02 to 3.08 Å away), and lies 1.4 Å off the site, and 2 Zn atoms have moved 0.7 Å towards the defect's site.", "HSE06 often makes so wide a gap too narrow, by a few tenths of an eV or, in the widest, by over 2 eV, so levels may lie further from one edge or both than is given, and one just inside the true gap may be missed.", "Another form of this crystal is 4 meV per atom lower, so this one may be unstable to a distortion that this supercell can't hold."]}, "run_times": {"this_property": ["Our DFT code, r²SCAN single point (6 atoms, 72 k-points): 8 s on 4 vCPUs (AMD EPYC).", "Our DFT code, HSE06 single point (6 atoms, 48 k-points): 18 s on 16 vCPUs (AMD EPYC).", "Our DFT code, r²SCAN single point with band energies (6 atoms, 144 k-points, bands at 4 k-points): 8 s on 4 vCPUs (AMD EPYC).", "Our DFT code, r²SCAN DFPT Γ-point phonons, permittivity and Born charges with their ground state (6 atoms, 72 k-points, further k-points of its own for the field's response): 30 s on 4 vCPUs (AMD EPYC).", "pydefect, finite-size charge corrections, 17 runs: 1 to 3 s each on 4 vCPUs, summing to 33 s.", "Its runs, timed or not, include those on the perfect crystal, and the semilocal search for the defect's structures."]}}